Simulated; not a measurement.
{"formula": "Sr4MgGa2", "space_group": "R-3m", "property": "optical response and colour of a metal", "method": {"name": "r²SCAN", "program": "dft", "known_error": "In our tests on 21 metals, its reflectance near 633 nm missed the measured one by 4 percentage points in the median, but by 19 to 28 in copper, TiN and AuAl₂, and in an earlier test by 38 in VN."}, "notes": ["The spectrum is that of independent particles, without local fields or spin–orbit coupling. The free electrons' damping isn't calculated, but taken as 0.1 eV. The transitions between bands are smeared by 0.1 eV, and their lifetimes, which would smooth peaks and dips, are left out.", "A reflectance is a flat surface's at normal incidence, and the colour is that of its mirror reflection in daylight. They and ε are means over polarisations. The film is free-standing and has that mean ε, and the sunlight is AM1.5G. The sphere is far smaller than the wavelength, and a value for a range is a mean over photon energy. The dip is the lowest clear local minimum from 390 to 750 nm, and its place is only rough.", "These are the figures of the magnetic order that is given, and can change much with that order. The plasma energy and colour can be far off if the moments are false.", "The lowest plasmon is taken as the first energy at which ε₁ rises through zero with an ε₂ under 2, or under 5 if that zero is sharp. The strongest peak of energy loss can lie far higher. Over 8 eV ε₁ often grazes zero, so the plasmon can be many eV wide, and another zero could have counted. Its energy hasn't been tested against measurement."], "caution": "The crystal's structure or ground state is in some doubt; see the notes after the results.", "values": {"unscreened_plasma_energy_of_free_electrons_eV": 2.01, "least_unscreened_plasma_energy_over_polarisations_eV": 1.95, "polarisation_of_plasmon_and_onset": "none, as they are those of the mean ε", "lowest_plasmon_eV": 10.03, "interband_onset_eV": null, "reflectance_percent": {"450 nm": 58, "550 nm": 52, "633 nm": 48, "650 nm": 48}, "permittivity_at_633_nm": {"ε1": 0.24, "ε2": 14}, "dip_in_reflectance": {"wavelength_nm": 630, "reflectance_percent": 48}, "interband_ε2": {"0.5 eV": 53, "0.75 eV": 30, "1 eV": 18, "1.25 eV": 14, "1.5 eV": 18, "2 eV": 14, "3 eV": 6.1, "5 eV": 3.1}, "colour_CIELAB": {"L*": 77, "a*": -2, "b*": -5, "C*": 6}, "sunlight_absorbed_by_an_opaque_piece_percent": 47, "daylight_through_a_10_nm_film_percent": 30, "width_of_hyperbolic_range_eV": 0.0, "absorption_of_a_small_sphere_in_water_um2_per_um3": {"400 to 700 nm": 25, "700 to 1350 nm": 7.9}, "mean_interband_ε2_from_800_to_2500_nm": 24}, "structure": {"cell": {"a": 5.571, "c": 27.175}, "sites": [["Sr", "6c", 0, 0, 0.1282], ["Sr", "6c", 0, 0, 0.3802], ["Mg", "3a", 0, 0, 0], ["Ga", "6c", 0, 0, 0.2557]], "relaxed_in": "r²SCAN", "starting_structure": "a calculated one from the Alexandria database"}, "ground_state": {"method": "r²SCAN", "program": "dft", "energy_above_hull_meV_per_atom": 79, "magnetic_order": "ferromagnetic", "kind_of_order_is_decided_in_this_method": false}, "notes_on_the_results": {"notes": ["The mean ε₁ first rises through zero at 1.19 eV, but with an ε₂ of 14 that is too damped to count as a plasmon. The lowest zero that is sharp, or has little loss, is the plasmon at 10.03 eV.", "Up to 8 eV, the mean ε₂ of the transitions between bands has a local peak of 20 at 1.6 eV. It is already over 1 at 0.3 eV, the lowest energy that is looked at, so no onset is given. A clear window, in which it stays under 1 just above the plasmon, is looked for only where the plasmon lies under 5 eV.", "At 633 nm, by axis, ε is −0.52 + 14i across c and 1.8 + 15i along c.", "The absorption of a small sphere of it in water has no strong, clear peak between 0.5 and 5 eV, but rises to 134 μm² per μm³ by 5 eV. The sphere's plasmon needs ε₁ near −3.5 and a small ε₂.", "From 1.80 eV to 2.11 eV, ε₁ is negative for one polarisation and positive for another. But to count as hyperbolic it has to be larger in size than ε₂ in both, and no such range is 0.05 eV wide. Within that stretch it comes nearest at 1.88 eV, where ε is −1.3 + 14i across c and 1.4 + 14i along c.", "The remaining notes are on the crystal's structure and ground state.", "The magnetic order is undecided, since the lowest states are too close to rank with confidence. DFT often gives a metal weak moments that the real one lacks, so this one's may not be real."]}, "run_times": {"this_property": ["r²SCAN single point with independent-particle optics (7 atoms, 392 k-points, 124 bands, k·p interpolation between the k-points, spin-polarised): 2.2 min on 4 vCPUs (AMD EPYC)."]}}